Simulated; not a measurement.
{"formula": "NaNpMo2O8", "space_group": "I-4", "property": "relaxed structure and formation energy", "method": {"name": "r²SCAN", "program": "dft", "known_error": "On compounds of Pa to Cm in our tests, with or without rVV10, it missed over 50 measured formation enthalpies by 0.07 to 0.08 eV per atom and 147 volumes by 2.2% on average."}, "notes": ["A learned potential took the relaxation's first steps, and DFT finished it. No distortion of lower symmetry was looked for, except any that an order of spins or orbitals brings, so the crystal may be unstable against one.", "The values with spin–orbit coupling rest on a further run, with no atom moved and the spins started along c. All the others leave it out. With Pa to Cm we haven't tested the coupling's effect on the formation energy against measurement, and it can differ much between functionals and between programs.", "The hull is built from a list of measured and predicted phases of these elements, in the same method. Most of those were relaxed by a learned potential and then loosely by DFT, which in a few left the potential's cell as it was.", "In our tests the cohesive energies of 22 transition metals missed by 0.4 eV per atom on average, and a compound carries its elements' errors in proportion.", "In our tests the cohesive energies of Th to Cm missed by up to 1 eV per atom.", "A label such as Mo1 counts that element's sites, in the structure's order.", "The formation energy is relative to bcc Na, α-Np, bcc Mo and O₂ molecules.", "Our list of phases has no other structure of this formula, so none was compared.", "A partly filled 5f shell has several states in r²SCAN, and a calculation can end in one that is up to 0.1 eV per atom above the lowest, with another gap and another ranking of the magnetic orders.", "The moments on neptunium are the spins alone, without the orbital moment, which opposes the spin and is usually as large or larger. The real moments on neptunium, and their order, may be quite different, or they may vanish.", "Neptunium has no stable isotope, so this crystal is radioactive.", "Its gap is called direct or indirect in the zone of the magnetic cell, which is twice as large as the crystal's primitive cell and folds its bands. r²SCAN puts the filled 5f levels of neptunium too high and the empty ones too low, so the real gap may be much wider than r²SCAN's, as it was by 1.5 to 2 eV in our tests of three dioxides.", "With spin–orbit coupling a gap in r²SCAN is usually too narrow, so it needn't be nearer the real one than the gap without.", "r²SCAN can choose the wrong magnetic order, or give one to a crystal that really has none."], "caution": "Some of these results are doubtful; see the notes after them.", "structure": {"cell": {"a": 5.28, "c": 11.451}, "sites": [["Na", "2a", 0, 0, 0], ["Np", "2c", 0, 0.5, 0.25], ["Mo", "2b", 0, 0, 0.5], ["Mo", "2d", 0, 0.5, 0.75], ["O", "8g", 0.1446, 0.2384, 0.4126], ["O", "8g", 0.155, 0.7412, 0.832]], "relaxed_in": "r²SCAN", "before_relaxation": {"source": "a calculated one from the Open Quantum Materials Database", "space_group": "I-4", "cell": {"a": 5.266, "c": 11.459}, "sites": [["Na", "2a", 0, 0, 0], ["Np", "2c", 0, 0.5, 0.25], ["Mo", "2b", 0, 0, 0.5], ["Mo", "2d", 0, 0.5, 0.75], ["O", "8g", 0.1499, 0.24, 0.413], ["O", "8g", 0.1547, 0.743, 0.834]]}}, "values": {"formation_energy_eV_per_atom": -2.555, "energy_above_hull_meV_per_atom": 0, "cohesive_energy_eV_per_atom": 5.84, "band_gap_eV": 0.74, "gap_is_direct": true, "least_direct_gap_eV": 0.74, "density_g_per_cm3": 6.03, "volume_Å3_per_atom": 13.3, "magnetic_order": "antiferromagnetic", "kind_of_order_is_decided_in_this_method": true, "net_moment_μB_per_formula_unit": 0.0, "formation_energy_with_spin_orbit_eV_per_atom": -2.538, "band_gap_with_spin_orbit_eV": 0.54, "dimensions_of_bonding": 3, "is_polar": false, "nearest_neighbours_Å": {"Mo–O": 1.78, "Np–O": 2.44, "Na–O": 2.5}, "neighbours": {"Na": "8 O (4 at 2.50 and 4 at 2.54 Å) [NaO₈ triangular dodecahedron]", "Np": "8 O (4 at 2.44 and 4 at 2.46 Å) [NpO₈ triangular dodecahedron]", "Mo1": "4 O at 1.78 Å [MoO₄ tetrahedron]", "Mo2": "4 O at 1.78 Å [MoO₄ tetrahedron, angles 106 to 116°]", "O1": "1 Mo at 1.78 Å, 1 Np at 2.44 Å and 1 Na at 2.54 Å", "O2": "1 Mo at 1.78 Å, 1 Np at 2.46 Å and 1 Na at 2.50 Å"}, "shortest_distances_of_other_pairs_Å": {"Na–Mo": 3.73, "Np–Mo": 3.73, "Na–Np": 3.89, "Mo–Mo": 3.89}, "lowest_mixture_of_other_formulas": [{"formula": "Na2Mo2O7", "space_group": "Cmce", "share_of_atoms": 0.393, "formation_energy_eV_per_atom": -2.205, "structure_is_from": "the Materials Project"}, {"formula": "NaMo6O17", "space_group": "P2_1/m", "share_of_atoms": 0.286, "formation_energy_eV_per_atom": -2.142, "structure_is_from": "the Materials Project"}, {"formula": "NpO2", "space_group": "Fm-3m", "share_of_atoms": 0.25, "formation_energy_eV_per_atom": -3.689, "structure_is_from": "the Materials Project"}, {"formula": "MoO2", "space_group": "P2_1/c", "share_of_atoms": 0.071, "formation_energy_eV_per_atom": -2.11, "structure_is_from": "the Materials Project"}], "energy_above_that_mixture_meV_per_atom": -4}, "notes_on_the_results": {"notes": ["Through its 8 O, Na shares edges with 4 Np, and corners with 8 Mo. Through its 8 O, Np shares edges with 4 Na, and corners with 8 Mo. Through its 4 O, each Mo shares corners with 4 Na and 4 Np.", "In its magnetic order, a distortion strains the crystal by up to 0.4% and shifts atoms by up to 0.02 Å, which is averaged out in the structure that is given.", "Spin–orbit coupling changes the gap by at most a third, and on average narrows the direct gaps by under a third of the least one, so the bands are taken not to be inverted by it."]}, "run_times": {"relaxation_and_ground_state": ["The learned potential PET-OMat, first guess at the structure, which DFT may not use (12 atoms): 11 s on 4 vCPUs (AMD EPYC).", "r²SCAN single point, 4 runs (12 atoms, spin-polarised): from 45 s (128 k-points, light settings) to 98 s (256 k-points) on 4 vCPUs (Intel Xeon), summing to 4.7 min.", "r²SCAN single point, 4 runs (24 atoms, spin-polarised): from 25 s (64 k-points, light settings) to 95 s (128 k-points) on 16 vCPUs (Intel Xeon), summing to 4.1 min.", "r²SCAN relaxation, 2 runs (spin-polarised): 2.9 min (12 atoms, 245 k-points, 8 steps) and 3.9 min (24 atoms, 60 k-points, 6 steps) on 16 vCPUs (Intel Xeon).", "r²SCAN single point with band energies, 3 runs (24 atoms, spin-polarised): from 27 s (45 k-points, bands at 12 k-points) to 3.5 min (128 k-points, bands at 114 k-points) on 16 vCPUs, summing to 6.0 min.", "r²SCAN+SOC single point with band energies, 2 runs (24 atoms, 45 k-points): 5.2 min (bands at 12 k-points) and 15 min (with a search for the band edges over many further k-points) on 16 vCPUs (Intel Xeon).", "Together these used 10 vCPU-hours."]}}